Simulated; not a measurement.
{"step": "SiHBr3* → SiHBr2* + Br*", "face": "Mo(111)", "about": "Part of a network of reactions for the thermal atomic layer deposition of Mo on itself. The slab was cut from the crystal at rev-vdW-DF2's lattice (a = 3.149 Å), and is 9.7 Å thick, with its lowest 50% of atoms held. In rev-vdW-DF2 its surface energy is 8% above that of the lowest face that was tried, (110). In rev-vdW-DF2's tests of this slab with Cl, CO and an adatom, a finer k-mesh than the energies' moved an energy of adsorption by up to 0.03 eV (1.5%), a wider cell (where the site was the same) by 0.010 eV (0.6%), and more held layers by 0.06 eV (3.7%), where the percentages are of those energies' mean size.", "method": "Plane-wave PAW DFT in our DFT code. rev-vdW-DF2 made the structures and vibrations, from starts that learned potentials proposed, and r²SCAN+rVV10, optB88-vdW and RPBE are single points on those structures. optB88-vdW is close kin to rev-vdW-DF2, so their agreement shows little, and RPBE has no dispersion, so it binds large fragments too weakly. A star marks what is adsorbed. Each fragment is alone in its cell on a clean face, where a film that grows is crowded and rough. Energies are electronic, with no zero-point energy unless they say so. The slab is Mo84, with its lowest 42 atoms held, in a cell of 1.20 nm² by 27.5 Å, with a dipole correction. Its k-mesh is 2×2 shifted for structures and 3×3 shifted for energies, which are extrapolated from a Gaussian smearing of 0.2 eV. Each energy had a search for lower electronic states. rev-vdW-DF2's also tested for a magnet, and the other methods have spin only where it found one. Wavenumbers are with the slab held still, so by the reduced mass the stretch of a bond to one of its atoms is too low, by up to about half where that atom is much the lighter. Reactants and products are each at their lowest found, and apart, from runs that aren't among those timed here. For a metal complex that any cycle doses, a whole silane, H2, O2, O3 and N2O, that is only among the forms in which it lands from the gas. Free molecules and solids were relaxed in rev-vdW-DF2 too, in cells and meshes of their own, and each method has one cutoff for them and the slab. Atoms count as bonded within 1.22 times the sum of their covalent radii plus 0.1 Å, and hollows of different stacking aren't told apart.", "search": "The learned potential PET-MAD began 18 scans and 40 guesses with the bonds half made, and refined the lowest, which it also tried at 24 other places. Another learned potential climbed from 32 copies of the lowest tops. DFT tried 1 of the lowest paths, and a lower one may exist. Moves between sites and conformers are taken to be faster than the step. One calculator jumped between all these structures, which is the likely cause of any warning on its trajectory's energy.", "known_errors": ["Against 15 barriers of small molecules on Ru, Rh, Ir and NiAl, derived from measurements (three are those of functionals that match molecular beams, one of them RPBE), the mean absolute error was 0.41 eV (46% of the mean size) in rev-vdW-DF2, 0.50 (55%) in r²SCAN+rVV10, 0.35 (39%) in optB88-vdW and 0.16 (18%) in RPBE. On average rev-vdW-DF2 put the 7 from the gas 0.56 eV (77%) too low, the 5 splittings on the surface 0.29 eV (31%) too low and the 3 recombinations 0.28 eV (22%) too high. In rev-vdW-DF2, 29 differences between them of over 0.2 eV (0.87 on average) were 58% off, and 86% had the right sign. So rev-vdW-DF2 missed our pass mark (0.2 eV and 25%, with differences under 50% off and 85% right in sign). RPBE met it. Trends between faces are barely tested. No measured case had a halogen, a precursor or a large ligand, or was on Mo or a silicide.", "A random 162 steps were searched again on PET-MAD alone, about three times as hard and from another seed. In rev-vdW-DF2 its top was over 0.1 eV lower (about 14% of a typical barrier) in 24, and that much higher in 11. Only 10 of the lower ones were converged saddles that lead to the products, and those were at most 0.5 eV lower.", "As a test of the program alone, VASP made r²SCAN+rVV10 single points on the same structures for 1099 steps of smaller fragments without spin. Its barriers differed from our DFT code's by a mean 0.004 eV (0.6% of their mean size), and by at most 0.03."], "outcome": "On the lowest proposed path DFT found no saddle, and its start relaxed straight to the products. The top is no stationary point: DFT relaxed it with its reacting coordinates held where PET-MAD's path was highest, and with springs on any other bond within the adsorbate that was about to part.", "in_rev-vdW-DF2": {"apart": {"Br*": "Br to 3 Mo", "SiHBr2*": "Br to 1 Mo (×2); Si to 4 Mo; H to 1 Mo"}, "along_the_path": {"top": {"eV_against_the_top_on_the_structures_mesh": 0.0, "parting_Br1–Si2_Å": 2.78, "bonded": "Br to 3 Mo (×2); Si to 3 Mo; Br to 2 Mo"}, "after": {"eV_against_the_top_on_the_structures_mesh": -3.8, "parting_Br1–Si2_Å": 4.78, "bonded": "Br to 3 Mo (×3); Si to 7 Mo; H to 1 Mo"}}, "at_the_top": {"bonds_to_the_slab_Å": {"Br1–Mo(s)": [2.66, 2.89, 3.16], "Si2–Mo(s)": [2.54, 2.76, 2.95], "Br4–Mo(s)": [2.74, 2.85, 2.92], "Br5–Mo(s)": [2.73, 2.79]}, "own_bonds_Å": {"Br1–Si2": 2.78, "Si2–H3": 1.51, "Si2–Br4": 2.78, "Si2–Br5": 2.33}, "bader_charge_e": -1.27, "bader_charges_e": {"Br1": -0.54, "Si2": 1.04, "H3": -0.62, "Br4": -0.53, "Br5": -0.63}, "work_function_eV": {"clean": 4.27, "with_it": 4.18}, "d_band_centre_of_the_bonded_atoms_when_clean_eV": -0.14, "largest_move_of_a_slab_atom_Å": 0.17, "wavenumbers_cm-1": "54i 18i 30 53 69 81 104 111 129 161 182 340 633 728 2015", "structure_Å": "Br1 0.00 0.00 1.90; Si2 2.69 0.66 1.62; H3 2.77 0.88 3.11; Br4 5.27 1.65 1.89; Br5 3.07 -1.61 1.93; Mo(s) -0.32 0.25 -0.73; Mo(s) 0.52 -2.18 0.07; Mo(s) 1.37 2.18 0.06; Mo(s) 3.91 1.70 -0.63; Mo(s) 4.86 -0.64 0.11; Mo(s) 5.67 3.64 0.06; Mo(s) 3.08 -2.66 -0.66"}}, "notes": ["SiHBr3* has no energy, as it relaxed to SiH* + 3 Br*.", "Past the top further bonds part, to give SiH* + 3 Br*, so the path doesn't end at the equation's products, and any backward rate follows only from detailed balance."], "doubts": ["Some of these results are doubtful; see the notes after them."], "notes_on_the_results": {"doubts": ["On PET-MAD the molecule broke as it landed in 103 of 112 tries, so it probably also has a faster way to split than this one."]}, "run_times": ["a search for a fragment's poses with the learned potential PET-MAD (89 atoms): 1,005 s on 16 vCPUs (AMD EPYC).", "a search for a step's saddles with the learned potential PET-MAD (89 atoms): 2,418 s on 16 vCPUs (Intel Xeon).", "rev-vdW-DF2 search for a saddle and its ends in our DFT code, with the learned potential PET-MAD choosing the steps, 2 runs (89 atoms): 1,224 to 2,336 s each on 16 vCPUs (AMD EPYC, Intel Xeon).", "rev-vdW-DF2 relaxation of a slab in our DFT code (84 atoms): 71 s on 16 vCPUs (Intel Xeon).", "rev-vdW-DF2 single point on a slab in our DFT code, with a search for lower electronic states, 3 runs (84 to 89 atoms): 73 to 595 s each on 16 vCPUs (AMD EPYC, Intel Xeon).", "r²SCAN+rVV10 single point on a slab in our DFT code, with a search for lower electronic states, 2 runs (84 to 89 atoms): 220 to 340 s each on 16 vCPUs (AMD EPYC).", "optB88-vdW single point on a slab in our DFT code, with a search for lower electronic states, 2 runs (84 to 89 atoms): 70 to 110 s each on 16 vCPUs (AMD EPYC).", "RPBE single point on a slab in our DFT code, with a search for lower electronic states, 2 runs (84 to 89 atoms): 69 to 80 s each on 16 vCPUs (AMD EPYC).", "searches for saddles and their ends with a learned potential, and not DFT (89 atoms): 30 s on one shared H100.", "rev-vdW-DF2 relaxation of a held top in our DFT code, with the learned potential PET-MAD choosing the steps (89 atoms): 254 s on 16 vCPUs (AMD EPYC).", "rev-vdW-DF2 force constants of an adsorbate by finite differences in our DFT code (89 atoms): 877 s on 16 vCPUs (Intel Xeon)."]}